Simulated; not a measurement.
{"formula": "LaGaO3", "space_group": "Pnma", "property": "point defect", "of": {"defect": "Fe on Ga's site"}, "method": {"name": "r²SCAN supercell at one k-point, searched from several starting structures in PBEsol, corrected for its size, and set against HSE06's band edges", "program": "VASP 6.6.1, with our DFT code for the band edges and the permittivity, and pydefect 0.10.1 for the correction", "known_error": "Twenty-nine levels of Ti to Cu, nearly all in tetrahedral semiconductors, were 0.2 eV from measured ones on average, but both in gaps of over 3.5 eV were 0.8 too high; formation energies were 0.5 eV off for Schottky and Frenkel pairs, nearly all in halides, and a like calculation of neutral oxygen vacancies was 0.8 eV off."}, "notes": ["Charges from +3 to −3 were calculated, in a supercell of 80 atoms whose images lie 11.0 Å apart. There, at one mean-value k-point, away from Γ, VASP relaxed 31 defect structures with PBEsol, and then, with r²SCAN, the best at each charge that the defect held. A relaxation stops, often at its first step in the second functional, once it is predicted to gain under 4 meV more in the first or 8 meV in the second, and that gain is counted. One that runs out of steps may have up to 50 meV left. The size correction (after Kumagai and Oba) uses a static permittivity of 25 to 31 by axis.", "Only the nearest neighbours are listed, so longer bonds may be left out.", "The remaining notes are on the crystal's structure and ground state.", "The gap in r²SCAN is typically 20 to 30% too narrow, by our tests."], "caution": "Some of these results are doubtful; see the notes after them.", "structure": {"cell": {"a": 5.501, "b": 7.782, "c": 5.523}, "sites": [["La", "4c", 0.0203, 0.25, 0.4947], ["Ga", "4a", 0, 0, 0], ["O", "4c", -0.0086, 0.25, 0.9307], ["O", "8d", 0.2262, 0.5371, 0.7267]], "relaxed_in": "r²SCAN", "starting_structure": "a measured one from the Crystallography Open Database"}, "values": {"stable_charges": null, "transition_levels": null, "formation_energy_with_fermi_level_at_valence_band_top_eV": null, "formation_energy_with_fermi_level_in_mid_gap_eV": null}, "ground_state": {"method": "r²SCAN", "program": "our DFT code", "energy_above_hull_meV_per_atom": 0, "magnetic_order": "none"}, "notes_on_the_results": {"notes": ["The band edges are HSE06's, by our DFT code, 5.4 eV apart. Aligned by the mean electrostatic potential, HSE06's valence-band top lies 0.76 eV below r²SCAN's, and its conduction-band bottom 0.27 eV above r²SCAN's, whose gap is 4.38 eV with the supercell's settings. Unless it is said below, a deep level stays put while those edges move, so its depth changes by that edge's shift.", "The defect's levels aren't settled, since at a charge of −3 a run didn't finish or didn't settle.", "The study goes on without counting those runs of the defect, so none of the numbers below is settled. That leaves no calculated state at a charge of −3, though one there may be stable. It may lie far lower, so any formation energy below may be far too high, and any charge beyond those that were calculated is a guess. As the Fermi level rises through the gap, the defect's charge goes from +2 to +1, then 0, then −1. (+2/+1) lies 1.57 eV above the valence-band top and 3.84 eV below the conduction-band bottom. (+1/0) lies 1.70 eV above the valence-band top and 3.72 eV below the conduction-band bottom. (0/−1) lies 3.79 eV above the valence-band top and 1.63 eV below the conduction-band bottom.", "At a charge of −1, with four unpaired electrons and 90% of the atoms' spin on one Fe, it has 6 O at 2.07 Å, where Ga had 6 O at 1.98 Å. At a charge of 0, with five unpaired electrons and 84% of the atoms' spin on one Fe, it has 6 O at 2.00 Å, where Ga had 6 O at 1.98 Å. At a charge of +1, with four unpaired electrons and 86% of the atoms' spin on one Fe, it has 6 O at 1.86 to 2.01 Å, where Ga had 6 O at 1.98 Å. At a charge of +2, with three unpaired electrons and 88% of the atoms' spin on one Fe, it has 6 O at 1.88 Å, where Ga had 6 O at 1.98 Å.", "Formation energy, not settled: 0.19 eV with the Fermi level in mid-gap (−3.08 eV at the valence-band top and −1.44 eV at the conduction-band bottom), under the conditions of growth that favour the defect most, with chemical potentials, counted from the elements at 0 K, of 0.00 eV for Fe and −0.88 eV for Ga, in equilibrium with solid LaFeO₃ from the Materials Project. Where the energy is below zero, the defect would form until it had moved the Fermi level.", "At a charge of +1 the defect can capture an electron from the conduction-band bottom, which frees 3.72 eV. Its luminescence isn't settled, since its levels aren't, so these numbers are only for information. The atoms then move, by 1.8 amu^½ Å in mass-weighted distance, and give 1.04 eV to phonons, so the emission peaks at 2.68 eV. Of that relaxation, 0.35 eV is the correction for the cell's size, mostly for the ions' polarisation beyond it. The motion and its forces are only those within the cell. By the forces that set off that motion, the phonons' mean energy is 74 meV, and so the Huang–Rhys factor is 14. That makes the band 0.66 eV wide at half its height in the cold, and 0.69 eV at 300 K. The two states' parabolas cross 1.7 eV up, which is the classical barrier to capture without light. Any error in HSE06's gap passes into these energies.", "At a charge of +1 and −3 at least one starting structure didn't settle, or rearranged the whole cell, and is left out. Where Fe has a partly filled d or f shell, its levels are less sure, since r²SCAN misplaces such a shell."]}, "run_times": {"this_property": ["Our DFT code, r²SCAN single point (20 atoms, 36 k-points): 8 s on 4 vCPUs (AMD EPYC).", "Our DFT code, HSE06 single point with band energies (20 atoms, 24 k-points, bands at 4 k-points): 86 s on 16 vCPUs (AMD EPYC).", "Our DFT code, r²SCAN single point with band energies (20 atoms, 72 k-points, bands at 4 k-points): 15 s on 4 vCPUs (AMD EPYC).", "Our DFT code, r²SCAN DFPT Γ-point phonons, permittivity and Born charges with their ground state (20 atoms, 36 k-points, further k-points of its own for the field's response): 46 s on 16 vCPUs (AMD EPYC).", "pydefect, finite-size charge corrections, 32 runs: 2 to 3 s each on 4 vCPUs, summing to 67 s.", "Its runs, timed or not, include those on the perfect crystal, and any on an element, but not those behind its hull of competing phases."]}}